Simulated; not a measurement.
{"formula": "Ni4Ir3", "space_group": "I4/mmm", "property": "surface energy and work function", "of": {"face": "(1 0 1)", "termination": "Ni, with Ir at 0.37 Å, Ni at 0.76 Å, Ir at 1.13 Å, Ni at 1.50 Å and Ir at 1.89 Å beneath it as cut"}, "method": {"name": "r²SCAN on a slab", "program": "dft", "known_error": "In our r²SCAN tests on four faces of Fe and Ni, work functions were 0.25 to 1.0 eV too low, and Fe's mean surface energy matched measurement; other magnets' are untested."}, "notes": ["The slab was started in the crystal's magnetic order, and no other was tried at the face.", "The surface stress is rough: in our test on one face of a metal, it went from 0.8 to 1.9 N/m with the mesh and the thickness.", "The moments are sizes, for each element's outermost atoms, however deep those lie. Each is within a sphere whose radius is about 0.4 of its atom's shortest bond, so a change in that bond at the face changes the value by that alone.", "The slab is bare and stoichiometric. A learned potential (PET-OMat) chose its cut and starting positions, from which r²SCAN relaxed it. A reconstruction may have been missed, and no other thickness was tried.", "The values leave out spin–orbit coupling.", "The remaining notes are on the crystal's structure and ground state.", "The magnetic orders were compared without spin–orbit coupling, which is strong on Ir, and can change which is lowest.", "r²SCAN can give a metal moments that are too large, or that the real one lacks, and can choose the wrong order."], "caution": "The crystal's structure or ground state is in some doubt; see the notes after the results.", "structure": {"cell": {"a": 2.654, "c": 24.546}, "sites": [["Ni", "4e", 0, 0, 0.1386], ["Ni", "4e", 0, 0, 0.4281], ["Ir", "2a", 0, 0, 0], ["Ir", "4e", 0, 0, 0.2887]], "relaxed_in": "r²SCAN", "starting_structure": "a calculated one from the Alexandria database", "slab": {"atoms": 56, "thickness_A": 10.6, "surface_cell": {"a": 2.65, "b": 24.69, "gamma": 90.0}}}, "values": {"surface_energy_J_per_m2": 2.53, "work_function_eV": 4.67, "tensile_surface_stress_averaged_over_directions_N_per_m": 2.0, "outer_atoms_move_out_from_slab_middle_A": {"Ni": -0.28}, "moment_within_spheres_of_topmost_atoms_μB": {"Ni": 0.94, "Ir": 0.53}, "their_moment_within_spheres_in_the_crystal_μB": {"Ni": 0.87, "Ir": 0.25}}, "ground_state": {"method": "r²SCAN", "program": "dft", "energy_above_hull_meV_per_atom": 76, "magnetic_order": "antiferromagnetic", "kind_of_order_is_decided_in_this_method": false}, "notes_on_the_results": {"notes": ["The cut breaks 24.4 Ni–Ir (2.58 to 2.59 Å), 24.4 Ni–Ni (2.49 to 2.65 Å) and 15.3 Ir–Ir (2.65 to 2.67 Å) bonds per nm², for the two new faces together.", "Another cut of this face gives 2.52 J/m².", "The remaining notes are on the crystal's structure and ground state.", "The magnetic order is undecided, since the lowest states are too close to rank with confidence."]}, "run_times": {"this_property": ["The learned potential PET-OMat, first guess at the structure, which DFT may not use (14 atoms): 7 s on 4 vCPUs (AMD EPYC).", "The learned potential PET-OMat, screening and relaxations of candidate slabs, 4 runs (at most 96 atoms): from 26 s (1 face) to 2.5 min (11 faces) on 16 vCPUs, summing to 4.7 min.", "r²SCAN relaxation in a fixed cell, 5 runs (spin-polarised, cell with vacuum): from 60 s (14 atoms, 196 k-points, 4 steps) to 24 min (70 atoms, 28 k-points, 5 steps) on 16 vCPUs (Intel Xeon), summing to 47 min.", "r²SCAN single point, 8 runs (spin-polarised): from 26 s (14 atoms, 1,323 k-points) to 18 min (70 atoms, 63 k-points, cell with vacuum) on 16 vCPUs (Intel Xeon), summing to 47 min.", "Together these used 26 vCPU-hours.", "These runs were for 5 cuts of its faces together."]}}